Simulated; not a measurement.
{"formula": "Ag5PdF8", "space_group": "I-4", "property": "magnetic ground state among collinear orders", "method": {"name": "r²SCAN", "program": "dft", "known_error": "On insulators without a U in our tests, it told rightly whether a magnet has a net moment or is an antiferromagnet in 124 of 135, missed measured ordered moments by 0.4 μB on average, and gave an order to 9 of 22 that really have none. Its competing phases and elements may have used any of our builds. Put on one zero, their energies agreed within 0.13 meV per atom in nine of ten, but about one magnetic run in fifty ended in another state."}, "notes": ["The moments are spins alone, and a site's is that within a sphere whose radius is about 0.4 of its atom's shortest bond.", "A label such as Ag1 counts that element's sites, in the structure's order."], "caution": "Some of these results are doubtful; see the notes after them.", "values": {"magnetic_order": "ferromagnetic", "kind_of_order_is_decided_in_this_method": true, "net_moment_μB_per_formula_unit": 1.0, "magnetisation_T": 0.062, "site_moments_μB": {"Ag1": 0.43, "Ag2": 0.04, "Pd": 0.07, "F2": 0.08}, "list_of_orders": [{"order": "parallel spins", "energy_meV_per_magnetic_atom": 0}, {"order": "spins opposed in half of the Ag1–Ag1 pairs at 6.27 Å and half at 6.83 Å", "energy_meV_per_magnetic_atom": 3.3}, {"order": "spins opposed in half of the Ag1–Ag1 pairs at 6.27 Å and 3/4 at 6.83 Å", "energy_meV_per_magnetic_atom": 4.3}, {"order": "spins opposed in half of the Ag1–Ag1 pairs at 6.27 Å and all at 6.83 Å", "energy_meV_per_magnetic_atom": 5.4}, {"order": "spins opposed in all of the Ag1–Ag1 pairs at 6.27 Å and none at 6.83 Å", "energy_meV_per_magnetic_atom": 5.5}]}, "structure": {"cell": {"a": 6.834, "c": 7.998}, "sites": [["Ag", "2a", 0, 0, 0], ["Ag", "8g", 0.0883, 0.2456, 0.6085], ["Pd", "2c", 0, 0.5, 0.25], ["F", "8g", 0.0433, 0.2127, 0.266], ["F", "8g", 0.0812, 0.3007, 0.9291]], "relaxed_in": "r²SCAN", "starting_structure": "a calculated one from the Alexandria database"}, "ground_state": {"method": "r²SCAN", "program": "dft", "energy_above_hull_meV_per_atom": 37}, "notes_on_the_results": {"notes": ["By their coarse meshes of k-points, the list's energies can be several meV off.", "This is the lowest state found from six collinear starts. The list's distances and energies, per magnetic atom, are from rougher runs with fewer k-points, on the structure relaxed from parallel spins. With the full k-points, and relaxed only where that promised a gain, the best other state lies 3.3 meV per magnetic atom higher. The list leaves out the state without moments, which lies at +149. The atoms that count as magnetic here are 1/5 of the Ag.", "Without a U, the gap in r²SCAN of a compound with moments on an open d shell can be several times too narrow."]}}